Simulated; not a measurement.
{"series": "Zn through openings in monolayer 1H-MoSe₂", "what_changes": "the opening", "about": "These values are gathered from the members' own records, and the series may have further members that aren't given here. A pair of members is compared in the methods that have both. The methods disagree on it if two put it in opposite orders, each by more than any stated margin, and it's otherwise too close to tell if one is within that margin. Signs are counted likewise. A percentage is null where the mean size is within the margin. Agreement between methods doesn't show that they're right.", "quantities": [{"quantity": "the barrier for one neutral atom to pass through, from where it lands on the upper face (0 where it falls into the opening; a low one can hide a deep trap, as it leaves out the energy to get away), in eV", "methods_and_checks": ["Plane-wave PAW DFT in our DFT code, on a neutral, free-standing sheet. r²SCAN+rVV10 (in TaS₂ and NbS₂, rev-vdW-DF2) relaxed the minima and paths, which the learned potential PET-MAD-S 1.6 proposed, and the other functionals are single points at its structures. The barriers are unchecked, as we found no measured one for a metal's passage through a known opening. Against related measurements, mostly on supported sheets or bulk crystals, r²SCAN+rVV10 missed two of our marks. Taking a top under the free atom's energy plus 0.3 eV as passable, it gave 4 of 5 reported outcomes (3 of them inferred with DFT's help), but not the only one that was blocked, Au at bilayer silica. For K on graphene it gave a binding 46% (0.46 eV) stronger, and a height just over 7% lower, than those on graphite, against marks of 25% and 7%. It met our marks on 6 bond lengths in graphene's holes (1.2% off on average; 4 are EXAFS fits of N-doped carbon powders) and on adatoms' sites and magnetism (5 of 6 right, but not Co's site). The search can miss a lower path or minimum. A second one, with other random starts and twice the effort, moved 5 of 58 random cases' barriers by over 0.1 eV: one down by 0.4 eV (53%), and four up by 8 to 14%. Another learned potential led DFT to a barrier over 0.1 eV lower in 2 of 27 (by 4 to 5%), and to such a deeper minimum in 1 of 28 (by 7% of its binding). Cells about twice as large moved 10 barriers by 0.05 eV on average (1.5% of their mean, but 45% of the smallest), and their binding energies by up to 7%, though the cases that depend most on the k-mesh weren't among them. In 4 cases VASP, on the same structures, differed by up to 0.02 eV in the barrier (at most 8%) and up to 0.13 eV in the binding energy (29% of that one)."], "members": [{"member": "O in place of one Se of the upper face", "r²SCAN+rVV10": 3.52, "HSE06+rVV10": 3.27, "rev-vdW-DF2": 3.92, "RPBE": 4.07}, {"member": "no defect", "r²SCAN+rVV10": 3.32, "HSE06+rVV10": 3.29, "rev-vdW-DF2": 3.78, "RPBE": 4.02}, {"member": "one Mo vacancy", "note": "In r²SCAN+rVV10 the opening holds the atom 3.1 eV more tightly than the perfect sheet does, so getting away costs more than passing.", "r²SCAN+rVV10": 0.0, "HSE06+rVV10": 0.0, "rev-vdW-DF2": 0.0, "RPBE": 0.0}, {"member": "one Se vacancy in the upper face", "r²SCAN+rVV10": 3.86, "HSE06+rVV10": 3.96, "rev-vdW-DF2": 3.91, "RPBE": 4.06}, {"member": "two Se vacancies, one in each face and as close as they can be", "note": "In r²SCAN+rVV10 the cell's moment is 0 μB at the upper landing and 2 at the top, so the barrier assumes that the spin changes freely on the way.", "r²SCAN+rVV10": 2.0, "HSE06+rVV10": 1.83, "rev-vdW-DF2": 2.46, "RPBE": 2.56}, {"member": "a vacancy of one Mo and three of its Se neighbours (cut from the upper face)", "note": "In r²SCAN+rVV10 the opening holds the atom 1.7 eV more tightly than the perfect sheet does, so getting away costs more than passing.", "r²SCAN+rVV10": 0.19, "HSE06+rVV10": 0.2, "rev-vdW-DF2": 0.21, "RPBE": 0.18}, {"member": "two neighbouring empty Se columns", "note": "In r²SCAN+rVV10 the cell's moment is 0 μB at the upper landing and 2 at the top, so the barrier assumes that the spin changes freely on the way. In r²SCAN+rVV10 the opening holds the atom 1.6 eV more tightly than the perfect sheet does, so getting away costs more than passing.", "r²SCAN+rVV10": 0.42, "HSE06+rVV10": 0.3, "rev-vdW-DF2": 0.57, "RPBE": 0.64}, {"member": "a vacancy of one Mo and all its six Se neighbours", "note": "From above the atom relaxes as far as it does from below, so no barrier was found on the way in. What holds it back is the depth of its minimum. In r²SCAN+rVV10 the opening holds the atom 3.2 eV more tightly than the perfect sheet does, so getting away costs more than passing. ", "r²SCAN+rVV10": 0.0}], "agreement": {"margin": 0.1, "all methods": {"on_each_member's_sign": {"agree": 6, "disagree": 0, "too_close_to_tell": 1}, "on_each_pair's_order": {"agree": 17, "disagree": 0, "too_close_to_tell": 4}}, "HSE06+rVV10 against r²SCAN+rVV10": {"on_each_member's_sign": {"agree": 6, "disagree": 0, "too_close_to_tell": 1}, "on_each_pair's_order": {"agree": 19, "disagree": 0, "too_close_to_tell": 2}, "mean_difference": -0.0657, "mean_absolute_difference_as_percent_of_the_mean_size": 5.1, "mean_absolute_difference_in_changes_between_members_as_percent_of_their_mean_size": 7.2}, "rev-vdW-DF2 against r²SCAN+rVV10": {"on_each_member's_sign": {"agree": 6, "disagree": 0, "too_close_to_tell": 1}, "on_each_pair's_order": {"agree": 20, "disagree": 0, "too_close_to_tell": 1}, "mean_difference": 0.22, "mean_absolute_difference_as_percent_of_the_mean_size": 11.6, "mean_absolute_difference_in_changes_between_members_as_percent_of_their_mean_size": 12.3}, "RPBE against r²SCAN+rVV10": {"on_each_member's_sign": {"agree": 6, "disagree": 0, "too_close_to_tell": 1}, "on_each_pair's_order": {"agree": 18, "disagree": 0, "too_close_to_tell": 3}, "mean_difference": 0.317, "mean_absolute_difference_as_percent_of_the_mean_size": 16.8, "mean_absolute_difference_in_changes_between_members_as_percent_of_their_mean_size": 17.0}}}, {"quantity": "the atom's binding energy in the deepest minimum that was found at the opening with the sheet's atoms in their places, from the free atom (positive where it binds), in eV", "methods_and_checks": ["Plane-wave PAW DFT in our DFT code, on a neutral, free-standing sheet. r²SCAN+rVV10 (in TaS₂ and NbS₂, rev-vdW-DF2) relaxed the minima and paths, which the learned potential PET-MAD-S 1.6 proposed, and the other functionals are single points at its structures. The barriers are unchecked, as we found no measured one for a metal's passage through a known opening. Against related measurements, mostly on supported sheets or bulk crystals, r²SCAN+rVV10 missed two of our marks. Taking a top under the free atom's energy plus 0.3 eV as passable, it gave 4 of 5 reported outcomes (3 of them inferred with DFT's help), but not the only one that was blocked, Au at bilayer silica. For K on graphene it gave a binding 46% (0.46 eV) stronger, and a height just over 7% lower, than those on graphite, against marks of 25% and 7%. It met our marks on 6 bond lengths in graphene's holes (1.2% off on average; 4 are EXAFS fits of N-doped carbon powders) and on adatoms' sites and magnetism (5 of 6 right, but not Co's site). The search can miss a lower path or minimum. A second one, with other random starts and twice the effort, moved 5 of 58 random cases' barriers by over 0.1 eV: one down by 0.4 eV (53%), and four up by 8 to 14%. Another learned potential led DFT to a barrier over 0.1 eV lower in 2 of 27 (by 4 to 5%), and to such a deeper minimum in 1 of 28 (by 7% of its binding). Cells about twice as large moved 10 barriers by 0.05 eV on average (1.5% of their mean, but 45% of the smallest), and their binding energies by up to 7%, though the cases that depend most on the k-mesh weren't among them. In 4 cases VASP, on the same structures, differed by up to 0.02 eV in the barrier (at most 8%) and up to 0.13 eV in the binding energy (29% of that one)."], "members": [{"member": "O in place of one Se of the upper face", "r²SCAN+rVV10": 0.47, "HSE06+rVV10": 0.44, "rev-vdW-DF2": 0.31, "RPBE": -0.21}, {"member": "no defect", "r²SCAN+rVV10": 0.2, "HSE06+rVV10": 0.23, "rev-vdW-DF2": 0.15, "RPBE": -0.14}, {"member": "one Mo vacancy", "r²SCAN+rVV10": 3.3, "HSE06+rVV10": 3.5, "rev-vdW-DF2": 2.43, "RPBE": 1.93}, {"member": "one Se vacancy in the upper face", "r²SCAN+rVV10": 1.34, "HSE06+rVV10": 1.62, "rev-vdW-DF2": 0.74, "RPBE": 0.21}, {"member": "two Se vacancies, one in each face and as close as they can be", "r²SCAN+rVV10": 0.69, "HSE06+rVV10": 0.89, "rev-vdW-DF2": 0.25, "RPBE": -0.29}, {"member": "a vacancy of one Mo and three of its Se neighbours (cut from the upper face)", "r²SCAN+rVV10": 1.87, "HSE06+rVV10": 1.87, "rev-vdW-DF2": 1.33, "RPBE": 0.93}, {"member": "two neighbouring empty Se columns", "r²SCAN+rVV10": 1.82, "HSE06+rVV10": 1.91, "rev-vdW-DF2": 1.31, "RPBE": 0.72}, {"member": "a vacancy of one Mo and all its six Se neighbours", "r²SCAN+rVV10": 3.38, "HSE06+rVV10": 3.12, "rev-vdW-DF2": 2.89, "RPBE": 2.63}], "agreement": {"margin": 0.1, "all methods": {"on_each_member's_sign": {"agree": 5, "disagree": 3}, "on_each_pair's_order": {"agree": 23, "disagree": 2, "too_close_to_tell": 3}}, "HSE06+rVV10 against r²SCAN+rVV10": {"on_each_member's_sign": {"agree": 8, "disagree": 0}, "on_each_pair's_order": {"agree": 26, "disagree": 0, "too_close_to_tell": 2}, "mean_difference": 0.0638, "mean_absolute_difference_as_percent_of_the_mean_size": 8.3, "mean_absolute_difference_in_changes_between_members_as_percent_of_their_mean_size": 13.8}, "rev-vdW-DF2 against r²SCAN+rVV10": {"on_each_member's_sign": {"agree": 8, "disagree": 0}, "on_each_pair's_order": {"agree": 24, "disagree": 0, "too_close_to_tell": 4}, "mean_difference": -0.457, "mean_absolute_difference_as_percent_of_the_mean_size": 28.0, "mean_absolute_difference_in_changes_between_members_as_percent_of_their_mean_size": 20.4}, "RPBE against r²SCAN+rVV10": {"on_each_member's_sign": {"agree": 5, "disagree": 3}, "on_each_pair's_order": {"agree": 23, "disagree": 1, "too_close_to_tell": 4}, "mean_difference": -0.911, "mean_absolute_difference_as_percent_of_the_mean_size": 55.8, "mean_absolute_difference_in_changes_between_members_as_percent_of_their_mean_size": 26.1}}}]}